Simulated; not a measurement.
{"formula": "CsMnBr3", "space_group": "P6_3/mmc", "property": "relaxed structure and ground state", "method": {"name": "SCAN", "program": "VASP 6.6.1", "in_general": "The crystal is relaxed with density functional theory in VASP, a plane-wave PAW code, using SCAN, a meta-GGA functional, with spin. DFT starts from a learned potential's guess (PET-MAD or PET-OMat) where that lies near the starting structure, and from the starting structure too where the guess goes far. A few collinear magnetic orders are tried wherever a moment survives, and the relaxation keeps the starting symmetry unless such an order lowers it. All this is at 0 K, for perfectly ordered crystals, without zero-point energy, spin–orbit coupling, a Hubbard U or long-range dispersion forces. VASP gives the energies, forces and stresses, and our own optimiser moves the atoms and the cell, with the stress corrected for the finite cutoff."}, "values": {"volume_Å3_per_atom": 32.56, "density_g_per_cm3": 4.36, "formation_energy_eV_per_atom": -1.566, "band_gap_eV": 3.21, "least_direct_gap_eV": 3.23, "magnetic_order": "antiferromagnetic", "net_spin_moment_μB_per_formula_unit": 0.0, "largest_atomic_spin_moment_μB": 4.47}, "structure": {"cell": {"a": 7.642, "c": 6.438}, "sites": [["Cs", "2c", "1/3", "2/3", 0.25], ["Mn", "2a", 0, 0, 0], ["Br", "6h", 0.8385, 0.677, 0.25]], "relaxed_in": "SCAN", "starting_structure": "a measured one from the Crystallography Open Database", "before_relaxation": {"space_group": "P6_3/mmc", "cell": {"a": 7.618, "c": 6.519}, "sites": [["Cs", "2c", "1/3", "2/3", 0.25], ["Mn", "2a", 0, 0, 0], ["Br", "6h", 0.847, 0.694, 0.25]]}}, "measured": ["Measured at an unlisted temperature: a = 7.618 Å and c = 6.519 Å (Seifert and Dau, Zeitschrift für anorganische und allgemeine Chemie 391, 302, 1972; COD 1532232). The relaxed volume is 0.6% smaller. In the measured cell, the relaxed fractional coordinates put every atom within 0.12 Å of its measured place."], "notes_on_the_results": {"notes": ["Relaxed CsMnBr₃: space group P6_3/mmc, 10 atoms in the primitive cell, 32.56 Å³ per atom, 4.36 g/cm³", "Neighbours: Cs has 12 Br (6 at 3.82 and 6 at 3.94 Å) [CsBr₁₂ anticuboctahedron]. Mn has 6 Br at 2.68 Å [MnBr₆ octahedron]. Br has 2 Mn at 2.68 Å (74° apart) and 4 Cs (2 at 3.82 and 2 at 3.94 Å). The shortest Mn–Mn distance is 3.22 Å.", "Formation energy: −1.566 eV per atom, from bcc Cs (space group Im-3m), antiferromagnetic δ-Mn (space group Im-3m, not its usual form) and solid Br₂ (space group Cmce).", "Magnetism: antiferromagnetic, with no net moment. Spins are opposed in all of the Mn–Mn pairs at 3.22 Å. The spins form alternating (001) layers, 3.2 Å apart. The moments within atomic spheres, whose radii are about 0.4 of each atom's shortest bond and so grow with it, are Mn ±4.47 μB.", "This is the lowest state found from six collinear starts. On the structure relaxed from parallel spins, rougher runs with fewer k-points give the states these energies in meV per Mn, by the share of Mn–Mn pairs that are opposed: this order (all at 3.24 Å and none at 7.64 Å), −34; all at 3.24 Å and 2/3 at 7.64 Å, −33; half at 3.24 Å and 2/3 at 7.64 Å, −18.4; half at 3.24 Å and none at 7.64 Å, −17.7; parallel, 0. With each relaxed and with the full k-points, this state lies 36 meV per Mn below parallel spins. The list leaves out further states, from −0.9 up.", "Band gap (SCAN): 3.21 eV, indirect, from a point near k = (0.17, 0, 0.29) to A. At their nearest, the two edges' k-points lie 0.26 Å⁻¹ apart. The least direct gap is 3.23 eV, at A. Here k is in the reciprocal axes of the conventional cell."]}, "run_times": {"this_calculation": ["VASP, SCAN single point, 6 runs (10 atoms, spin-polarised, light settings): from 3.4 min to 7.4 min (both of those: 3×3×3 k-mesh) on 4 vCPUs (Intel Xeon), summing to 32 min.", "VASP, SCAN single point, 6 runs (spin-polarised): from 6.8 min (10 atoms, 80 k-points) to 15 min (20 atoms, 24 k-points, light settings) on 16 vCPUs, summing to 63 min.", "The learned potential PET-OMat, finite-difference Hessian to precondition DFT's relaxation, 2 runs (10 atoms): 10 to 12 s each on 4 vCPUs.", "VASP, SCAN relaxation, 2 runs (10 atoms, 3×3×3 k-mesh, spin-polarised, 4 steps): 20 min each on 16 vCPUs (Intel Xeon).", "VASP, SCAN single point with band energies (10 atoms, 80 k-points, bands at 99 k-points, spin-polarised): 19 min on 16 vCPUs (AMD EPYC).", "Together these used 34 vCPU-hours."]}}